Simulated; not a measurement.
{"formula": "Co2RuIr9", "space_group": "P4/mmm", "property": "magnetocrystalline anisotropy and orbital moments", "method": {"name": "r²SCAN with spin–orbit coupling, in the projected form, by second variation, summed by tetrahedra", "program": "dft", "known_error": "On 20 ferromagnetic metals in our tests, given their measured structures and orders, it had the measured easy direction for 16 and the anisotropy constant within a factor of two for 10, but another order can reverse its sign. r²SCAN has no unique form for spins that can tilt. On 60 random magnets with small cells, in the DFT code but with smearing, older PAW data and coarser k-meshes, the spin–orbit part in its multicollinear form, which we trust less, differed from the projected form's by a median of 21%, and had the other sign for 6. In the projected form, second variation came within 10% of self-consistent runs for 56 of the 58 of those that had both."}, "notes": ["With so heavy an element, second variation can be a third off a self-consistent result.", "The anisotropy is for 0 K, and includes the dipolar energy. We haven't tested the orbital moments against measurements.", "An element's sites are numbered as they come in the structure.", "The remaining notes are on the crystal's structure and ground state.", "r²SCAN puts the magnetic metals Cr, Fe and Co too low in energy beside many of their compounds, so one that has been made can seem unstable, most of all where that element is among its competing phases.", "r²SCAN can give a metal moments that are too large, or that the real one lacks, and can choose the wrong order."], "structure": {"cell": {"a": 3.798, "c": 11.404}, "sites": [["Co", "2g", 0, 0, 0.3383], ["Ru", "1a", 0, 0, 0], ["Ir", "1c", 0.5, 0.5, 0], ["Ir", "2e", 0, 0.5, 0.5], ["Ir", "2h", 0.5, 0.5, 0.3334], ["Ir", "4i", 0, 0.5, 0.1673]], "relaxed_in": "r²SCAN", "starting_structure": "a calculated one from the Alexandria database"}, "values": {"anisotropy_constant_MJ_per_m3": 0.75, "anisotropy_energy_meV_per_magnetic_atom": 0.39, "easy_axis": "a", "hard_axis": "b", "direction_is_clear_of_the_k_point_error": true, "orbital_moments_μB": {"spins along a": {"Co": 0.077, "Ru": 0.009, "Ir4": -0.002}, "spins along c": {"Co": 0.062, "Ru": 0.007, "Ir4": 0.006}}}, "ground_state": {"method": "r²SCAN", "program": "dft", "energy_above_hull_meV_per_atom": 26, "magnetic_order": "antiferromagnetic"}, "notes_on_the_results": {"notes": ["In the calculated order, spins are opposed in all of the Co–Co pairs at 3.69 Å and in half at 3.80 Å. The real crystal's pattern can be another.", "Spin–orbit coupling is added to the collinear state by second variation. In r²SCAN the spin moments within atomic spheres are Co ±2.06; Ru ±0.09; Ir4 ±0.04 and 0.00 μB.", "The easiest direction is a. Spins along c cost 0.387 meV per magnetic atom more, and along b, the hardest, 1.588. The barrier between the first two is K = 0.75 MJ/m³, to within about 0.14 from the k-points and how they are summed. The order has less symmetry than the crystal, and this is for the domain whose spins are reversed by the shortest step along b and kept by that along a.", "In meV per magnetic atom, the energy along c less that along a is made of +0.52 from spin–orbit coupling in second variation with smearing, −0.14 from removing the smearing and +0.01 from the dipolar fields between the atoms (without a sample's shape). Half the change in each element's spin–orbit energy is Co +0.11, Ru +0.05, Ir +0.78. That splits what two elements cause together equally between them, and would add up to the first part if second order were exact. Here the shares add up to +0.93, which is far from it, so they are at best a rough guide to which element causes the anisotropy.", "Orbital moments are means over a site's atoms, projected on orthogonalised (Löwdin) atomic orbitals, in second variation, and positive where parallel to the atom's spin.", "The dipolar part is summed over the spin density of the run without spin–orbit coupling. It leaves out each atom's field on itself, taking an atom to be all the points that lie nearest to it.", "In its projected form, r²SCAN sees the spin density only along the direction that is being tested, so a tilt of the spins away from that direction has no exchange field.", "The finest k-mesh has 4,050 points. The directions' energies are summed on it by tetrahedra, which have no smearing but converge more slowly with the k-mesh. The density, the spin and orbital moments and the elements' shares have a Gaussian smearing of 0.1 eV. The PAW data and the cutoff, of 627 eV, are the defaults of the DFT code."]}, "run_times": {"this_property": ["r²SCAN single point (24 atoms, 150 k-points, spin-polarised): 2.4 min on 16 vCPUs (Intel Xeon).", "NumPy and SciPy, dipolar sum over the spin density: 24 s on 16 vCPUs (Intel Xeon).", "r²SCAN single point with force-theorem magnetic anisotropy, continued from the converged state, 2 runs (24 atoms, 150 k-points, spin-polarised): 34 min (1,200-point k-mesh for the non-self-consistent bands) and 67 min (4,050-point k-mesh for the non-self-consistent bands) on 16 vCPUs (Intel Xeon).", "Together these used 28 vCPU-hours."]}}